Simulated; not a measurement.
{"step": "MoH2(EtCp)2* → MoH2(cyclo[C(CHCH3)CHCHCHCH])(EtCp)* + H*", "covered_by": "(EtCp)*, 3 in the cell, or 1.7 a nm²", "abbreviations": {"EtCp": "ethylcyclopentadienyl, C7H9"}, "face": "Mo(110)", "about": "Part of a network of reactions for the thermal atomic layer deposition of Mo on itself. The slab was cut from the crystal at rev-vdW-DF2's lattice (a = 3.149 Å), and is 6.7 Å thick, with its lowest 50% of atoms held. In rev-vdW-DF2's tests of this slab with Cl, CO and an adatom, a finer k-mesh than the energies' moved an energy of adsorption by up to 0.03 eV (1.5%), a wider cell (where the site was the same) by 0.02 eV (0.8%), and more held layers by 0.02 eV (0.9%), where the percentages are of those energies' mean size. ", "method": "Plane-wave PAW DFT in our DFT code. rev-vdW-DF2 made the structures and vibrations, from starts that learned potentials proposed, and r²SCAN+rVV10, optB88-vdW and RPBE are single points on those structures. optB88-vdW is close kin to rev-vdW-DF2, so their agreement shows little. RPBE has no dispersion, so it binds large fragments too weakly, to the slab and to each other. A star marks what is adsorbed. Energies are electronic, with no zero-point energy unless they say so. PET-MAD ran with D3 dispersion. The slab is Mo100, with its lowest 50 atoms held, in a cell of 1.75 nm² by 27.5 Å, with a dipole correction. Its k-mesh is 2×2 shifted for structures and 3×3 for energies, which are extrapolated from a Gaussian smearing of 0.2 eV. Each energy had a search for lower electronic states. rev-vdW-DF2's also tested for a magnet, and the other methods have spin only where it found one. In a bond or a structure the slab's atoms are marked (s) and the layer's (l), and z is from the slab's highest atom under the layer alone. Atoms count as bonded within 1.22 times the sum of their covalent radii plus 0.1 Å, and hollows of different stacking aren't told apart. Wavenumbers are with the slab held still, so by the reduced mass the stretch of a bond to one of its atoms is too low, by up to about half where that atom is much the lighter. The layer is held still too, so the stretch of a heavy atom's bond to one of its light atoms can be several times too low. The layer's copies are spectators, and whatever the equation names is added to them. Every structure has that same count, which stay whole on the slab but are arranged anew, and its energy is taken against the layer alone, as its own search arranged it, which needn't be the lowest way. What is added can squeeze the spectators into the rest of a small cell, which can cost more than on a wide face at this coverage. Only a metal atom that is added, bare or in a complex, may bond to spectators, and not if one of its ligands is their like. Any other bond to one counts as another species, and so as another step. Whether such a layer would form, or last at a process's temperature, isn't tested here. Each reactant and product is at its lowest found, in a cell of its own with the whole layer. But MoH2(EtCp)2* was sought by landing the free molecule, so a lower form may lie behind a barrier. A path may pass through such a form, and the values still count from the given one.", "the_layer_alone_in_rev-vdW-DF2": {"copies_by_their_bonds": {"C to 1 Mo; C to 2 Mo (×4)": 3}}, "search": "The learned potential PET-MAD began 18 scans and 40 guesses with the bonds half made, tried tops in 64 further arrangements of the spectators, and refined the lowest. DFT tried 3 of its lowest paths, and a lower one may exist. Moves between sites, of the spectators too, are taken to be faster than the step.", "known_errors": ["Against 15 barriers of small molecules on Ru, Rh, Ir and NiAl, derived from measurements (three are those of functionals that match molecular beams, one of them RPBE), the mean absolute error was 0.41 eV (46% of the mean size) in rev-vdW-DF2, 0.50 (55%) in r²SCAN+rVV10, 0.35 (39%) in optB88-vdW and 0.16 (18%) in RPBE. On average rev-vdW-DF2 put the 7 from the gas 0.56 eV (77%) too low, the 5 splittings on the surface 0.29 eV (31%) too low and the 3 recombinations 0.28 eV (22%) too high. In rev-vdW-DF2, 29 differences between them of over 0.2 eV (0.87 on average) were 58% off, and 86% had the right sign. So rev-vdW-DF2 missed our pass mark (0.2 eV and 25%, with differences under 50% off and 85% right in sign). RPBE met it. Trends between faces are barely tested. No measured case had a halogen, a precursor or a large ligand, or was on Mo or a silicide.", "In all 26 whole reactions that were checked against tabulated enthalpies (of metal halides, carbonyls and RuO₄), all four methods put the way from the gaseous precursor to the film too far uphill, by a mean 1.6 to 1.9 eV a molecule (47% to 57% of the mean size). Their spread doesn't show this error, and how it's shared among the steps is unknown.", "That check is of clean faces. Among spectators only two values were checked, water's binding among O on Ru and CO's barrier to burning among O on Rh (with 0.44 of a layer, against the measured 0.5), and the mean absolute error was 0.18 eV (20% of the mean size) in rev-vdW-DF2, 0.33 (37%) in r²SCAN+rVV10, 0.18 (21%) in optB88-vdW and 0.27 (30%) in RPBE. These are too few for a pass.", "A lower arrangement may exist. A fragment that is no step's reactant has seldom had such a start.", "Of 161 random states and tops on covered faces, a search twice as long from another seed found one lower by over 0.1 eV for 29 (18%), by 1.12 eV at most, and only a higher one for 25. It found one for 1 of the 2 that had none.", "In 14 random cases with no spin in the narrower cells, VASP's r²SCAN+rVV10 gave the saddles' heights over their two ends within 0.008 eV of this program's on average (1.0% of their mean size), and 0.04 eV at worst."], "outcome": "The top is a saddle that was converged on DFT's forces, with a negative curvature along its mode. DFT relaxations from its two sides gave the structures before and after it. Those could stop at 0.05 eV/Å, so either may be a shelf and no true minimum.", "top_above_the_reactants_eV": {"covered": {"rev-vdW-DF2": 0.78, "r²SCAN+rVV10": 0.78, "optB88-vdW": 0.84, "RPBE": 1.14, "range": "0.36 eV, 41% of their mean size (0.06 eV without RPBE)"}, "clean": {"rev-vdW-DF2": 0.3, "r²SCAN+rVV10": 0.3, "optB88-vdW": 0.35, "RPBE": 0.48}}, "top_above_the_free_molecule_eV": {"covered": {"rev-vdW-DF2": -3.15, "r²SCAN+rVV10": -3.63, "optB88-vdW": -3.06, "RPBE": 0.7, "range": "4.33 eV, 164% of their mean size (0.57 eV without RPBE)", "signs": "differ, but only by RPBE's"}, "clean": {"rev-vdW-DF2": -4.47, "r²SCAN+rVV10": -4.93, "optB88-vdW": -4.24, "RPBE": -1.7}}, "rise_of_the_top_from_the_clean_face_eV": {"rev-vdW-DF2": 1.31, "r²SCAN+rVV10": 1.3, "optB88-vdW": 1.18, "RPBE": 2.39, "range": "1.21 eV, 78% of their mean size (0.13 eV without RPBE)", "signs": "agree"}, "entrance": "PET-MAD pressed the molecule through the layer onto the slab and lifted it off in several ways, and DFT relaxed only the highest point of the lowest one or two, with the height of its centre held and springs that keep its bonds from stretching far, which can raise it. A point whose layer then moved by over 0.8 Å is passed over, so the easiest way in may be lower. It lay 6.6 Å from the slab, and at -0.08 eV against the free molecule in rev-vdW-DF2. So no clear barrier over the gas was seen, but the potential may hide one further in.", "rates": {"about": "By transition-state theory, at kT/h over the highest in free energy of the top and the two sides, with no tunnelling, diffusion or count of equivalent paths. Where two fragments meet, a constant is per site, and is to be multiplied by both coverages. The adsorbate's atoms vibrate harmonically on a rigid slab, with imaginary modes and those under 50 cm⁻¹ raised to that, which understates the entropy of what is loosely bound. They leave out the layer's own vibrations and the entropy of its arrangements. The products apart have no energy here, so no rise to them is counted.", "°C": [200, 300, 400], "forward": {"rev-vdW-DF2_zero_point_change_to_the_top_eV": -0.16, "rev-vdW-DF2_prefactor_over_the_top_at_300_°C_per_s": "5.1e+12", "log10_rate_constant_per_s": {"rev-vdW-DF2": [6.0, 7.2, 8.1], "r²SCAN+rVV10": [6.1, 7.3, 8.1], "optB88-vdW": [5.5, 6.8, 7.7], "RPBE": [2.2, 4.1, 5.5], "range": [3.9, 3.2, 2.6], "range_without_RPBE": [0.6, 0.5, 0.4]}}, "from_the_gas": {"about": "Of an ideal gas that is trapped at every collision, and then either leaves or takes this step, on 15 sites a nm². It assumes a free way to where the path begins, which may be a ready hole in the layer, so the real chance may be orders of magnitude lower.", "collisions_per_site_and_s_at_10_Pa": [4800.0, 4400.0, 4000.0], "log10_chance_per_collision_if_the_way_in_is_free": {"rev-vdW-DF2": [0.0, 0.0, 0.0], "r²SCAN+rVV10": [0.0, 0.0, 0.0], "optB88-vdW": [0.0, 0.0, 0.0], "RPBE": [-11.2, -10.3, -9.6], "range": [11.2, 10.3, 9.6], "range_without_RPBE": [0.0, 0.0, 0.0]}}}, "in_rev-vdW-DF2": {"apart": {"MoH2(EtCp)2*": "Mo to 4 Mo; C to 1 Mo (×2); C to 3 Mo; C to 2 Mo (×2); H to 1 Mo (×2)"}, "along_the_path": {"before": {"eV_against_the_top_on_the_structures_mesh": -0.83, "parting_C6–H7_Å": 1.11, "bonded": "Mo to 4 Mo; C to 1 Mo (×2); C to 2 Mo (×3); H to 1 Mo (×2)"}, "top": {"eV_against_the_top_on_the_structures_mesh": 0.0, "parting_C6–H7_Å": 1.61, "bonded": "Mo to 4 Mo; H to 1 Mo (×3); C to 1 Mo (×3); C to 2 Mo (×2)"}, "after": {"eV_against_the_top_on_the_structures_mesh": -0.65, "parting_C6–H7_Å": 2.56, "bonded": "Mo to 4 Mo; H to 3 Mo; C to 1 Mo (×3); C to 2 Mo (×2); H to 1 Mo (×2)"}}, "at_the_top": {"bonds_to_the_slab_Å": {"Mo1–Mo(s)": [2.69, 2.74, 2.88, 3.29], "H7–Mo(s)": [1.93], "C9–Mo(s)": [2.3], "C10–Mo(s)": [2.34], "C12–Mo(s)": [2.3, 2.54], "C14–Mo(s)": [2.18], "C16–Mo(s)": [2.34, 2.63], "H34–Mo(s)": [1.93], "H35–Mo(s)": [1.9]}, "own_bonds_Å": {"C2–C6": 1.52, "C6–C9": 1.45, "C9–C10": 1.48, "C10–C12": 1.49, "Mo1–C14": 2.36, "C12–C14": 1.49, "Mo1–H15": 2.09, "C9–C16": 1.47, "C14–C16": 1.49, "C18–C22": 1.53, "Mo1–C25": 2.33, "C22–C25": 1.5, "Mo1–C26": 2.36, "C25–C26": 1.43, "Mo1–C28": 2.37, "C26–C28": 1.42, "Mo1–C30": 2.33, "C28–C30": 1.42, "Mo1–C32": 2.31, "C25–C32": 1.44, "C30–C32": 1.43, "Mo1–H34": 1.85, "Mo1–H35": 1.83}, "bader_charge_e": -1.78, "bader_charges_e": {"Mo1": 0.84, "C2": 0.04, "C6": -0.07, "C9": -0.17, "C10": -0.27, "C12": -0.27, "C14": -0.34, "C16": -0.24, "C18": 0.03, "C22": 0.07, "C25": -0.12, "C26": -0.13, "C28": -0.14, "C30": -0.13, "C32": -0.16}, "work_function_eV": {"the_layer_alone": 3.53, "with_it": 3.28}, "wavenumbers_cm-1": "1026i 46 59 83 91 96 112 121 128 151 173 180 200 234 242 250 263 280 299 310 317 343 360 419 426 431 459 551 569 572 579 584 614 620 682 698 726 762 771 773 778 794 813 820 827 845 857 884 891 912 946 964 969 987 1008 1018 1033 1034 1048 1058 1064 1095 1119 1137 1186 1188 1205 1220 1222 1237 1245 1280 1297 1305 1322 1343 1347 1348 1359 1375 1382 1386 1426 1429 1438 1441 1454 1457 2737 2905 2907 2932 2936 2982 3000 3004 3010 3014 3018 3079 3091 3123 3141 3146 3158", "to_the_nearest_spectators_Å": ["H11–H(l) 1.73", "H8–H(l) 1.75", "H4–H(l) 2.01"], "structure_Å": "Mo1 0.00 0.00 2.10; C2 6.16 -2.65 3.56; H3 5.57 -2.41 4.47; H4 5.99 -3.71 3.32; H5 7.22 -2.52 3.80; C6 5.72 -1.73 2.43; H7 6.69 -2.42 1.35; H8 6.05 -0.71 2.60; C9 4.35 -1.81 1.99; C10 3.57 -3.07 1.90; H11 3.85 -3.91 2.53; C12 2.13 -2.68 1.89; H13 1.39 -3.30 2.43; C14 2.02 -1.21 2.13; H15 1.57 -0.94 3.12; C16 3.40 -0.68 1.91; H17 3.64 0.29 2.35; C18 2.16 2.05 4.75; H19 3.07 2.11 5.36; H20 2.45 2.00 3.69; H21 1.61 2.99 4.90; C22 1.31 0.84 5.15; H23 1.92 -0.08 5.11; H24 1.02 0.94 6.22; C25 0.07 0.66 4.34; C26 -0.65 1.67 3.62; H27 -0.33 2.70 3.51; C28 -1.84 1.11 3.09; H29 -2.59 1.64 2.50; C30 -1.88 -0.26 3.45; H31 -2.66 -0.97 3.18; C32 -0.71 -0.55 4.22; H33 -0.47 -1.51 4.68; H34 -0.45 -1.73 1.62; H35 1.31 1.24 1.75; Mo(s) -1.15 -1.12 -0.06; Mo(s) -1.97 1.45 -0.10; Mo(s) 1.64 -1.07 -0.01; Mo(s) 0.74 1.54 -0.04; Mo(s) 7.04 -1.17 -0.08; Mo(s) 4.37 -1.07 -0.19; Mo(s) 2.60 -3.62 -0.15; H(l) 4.67 -5.27 3.23; H(l) 5.50 0.94 2.75; H(l) 7.52 -4.74 2.54"}}, "doubts": ["Some of these results are doubtful; see the notes after them."], "notes_on_the_results": {"doubts": ["MoH2(EtCp)2* has a ring that lies on the surface, and holds its Mo by only one carbon, so it's well on the way to splitting.", "MoH2(EtCp)2* on the clean face has a ring that lies on the slab, and holds its Mo by only one carbon, so it's well on the way to splitting.", "On PET-MAD 36 of 112 starts of MoH2(EtCp)2* on the clean face broke up, so it may split as it lands. Its state is only the lowest that stayed whole."]}, "run_times": ["a search for a fragment's layers with the learned potential PET-MAD (244 atoms): 8,285 s on 16 vCPUs (AMD EPYC).", "anneals by molecular dynamics, and relaxations with a learned potential, and not DFT (148 atoms): 124 s on one shared H100.", "relaxations with a learned potential, and not DFT (148 atoms): 2 s on one shared H100.", "rev-vdW-DF2 relaxation of a slab in our DFT code, 4 runs (148 atoms): 257 to 449 s each on 16 vCPUs (AMD EPYC).", "a run of our DFT code that needed more memory, 2 runs (148 to 183 atoms): 283 to 380 s each on 16 vCPUs (AMD EPYC).", "rev-vdW-DF2 single point on a slab in our DFT code, with a search for lower electronic states, 2 runs (148 to 183 atoms): 288 to 383 s each on 32 vCPUs (AMD EPYC).", "a search for a fragment's poses with the learned potential PET-MAD (135 atoms): 2,221 s on 16 vCPUs (Intel Xeon).", "a search for a step's saddles with the learned potential PET-MAD, 2 runs (135 to 183 atoms): 1,198 to 2,211 s each on 16 vCPUs (Intel Xeon).", "a search for a fragment's poses among spectators with the learned potential PET-MAD (183 atoms): 2,148 s on 16 vCPUs (Intel Xeon).", "rev-vdW-DF2 search for a saddle and its ends in our DFT code, with the learned potential PET-MAD choosing the steps (183 atoms): 4,443 s on 16 vCPUs (Intel Xeon).", "r²SCAN+rVV10 single point on a slab in our DFT code, with a search for lower electronic states, 2 runs (148 to 183 atoms): 324 to 335 s each on 16 vCPUs (AMD EPYC).", "optB88-vdW single point on a slab in our DFT code, with a search for lower electronic states, 2 runs (148 to 183 atoms): 126 to 175 s each on 16 vCPUs (AMD EPYC).", "RPBE single point on a slab in our DFT code, with a search for lower electronic states, 2 runs (148 to 183 atoms): 138 to 141 s each on 16 vCPUs (AMD EPYC, Intel Xeon).", "rev-vdW-DF2 single point on a slab in our DFT code, with a search for lower electronic states (148 atoms): 85 s on 16 vCPUs (AMD EPYC).", "rev-vdW-DF2 force constants of an adsorbate by finite differences in our DFT code, 6 runs (183 atoms): 1,157 to 2,650 s each on 16 vCPUs (AMD EPYC, Intel Xeon)."]}